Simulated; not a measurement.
{"formula": "CePt4In", "space_group": "F-43m", "property": "surface energy and work function", "of": {"face": "(1 1 0)", "termination": "half a plane of Pt, with CePt2In at 1.35 Å beneath it as cut"}, "method": {"name": "r²SCAN on a slab", "program": "dft", "known_error": "In our r²SCAN tests, work functions were 0.2 eV too low on average and up to 0.7 (37 faces of 16 crystals), and five elements' mean surface energies within 21% of measurement; compounds' are untested."}, "notes": ["The slab has no spin, so any moment that Ce would take up at the face is left out.", "The surface stress is rough: in our test on one face of a metal, it went from 0.8 to 1.9 N/m with the mesh and the thickness.", "The cut leaves half of one plane on each side, and a face that ends in a whole plane can have very different values.", "The cut breaks 19.5 Pt–In (3.16 Å), 14.6 Ce–Pt (3.16 Å), 14.6 Pt–Pt (2.68 Å) and 4.9 Ce–In (3.30 Å) bonds per nm², for the two new faces together.", "The slab is bare and stoichiometric. A learned potential (PET-OMat) chose its cut and starting positions, from which r²SCAN relaxed it. A reconstruction may have been missed, and no other thickness was tried.", "The values leave out spin–orbit coupling.", "The remaining notes are on the crystal's structure and ground state.", "r²SCAN leaves the 4f electron of trivalent Ce at the Fermi level, which can make an insulator a metal. A partly filled 4f shell has several states in r²SCAN, and a calculation can end in one that is up to 0.1 eV per atom above the lowest."], "caution": "The crystal's structure or ground state is in some doubt; see the notes after the results.", "structure": {"cell": {"a": 7.621}, "sites": [["Ce", "4a", 0, 0, 0], ["Pt", "16e", 0.6244, 0.6244, 0.6244], ["In", "4c", 0.25, 0.25, 0.25]], "relaxed_in": "r²SCAN", "starting_structure": "a calculated one from the Materials Project", "slab": {"atoms": 30, "thickness_A": 13.5, "surface_cell": {"a": 5.39, "b": 7.62, "gamma": 90.0}}}, "values": {"surface_energy_J_per_m2": 1.38, "work_function_eV": 4.18, "tensile_surface_stress_averaged_over_directions_N_per_m": 2.2, "outer_atoms_move_out_from_slab_middle_A": {"Pt": -0.33}}, "ground_state": {"method": "r²SCAN", "program": "dft", "energy_above_hull_meV_per_atom": 7, "magnetic_order": "none", "kind_of_order_is_decided_in_this_method": false}, "notes_on_the_results": {"notes": ["Another cut of this face gives 1.39 J/m², as the mean of its two sides.", "The remaining notes are on the crystal's structure and ground state.", "A rougher run with a net moment of 1 μB held in the primitive cell lay 13.4 meV per atom lower, so a state with moments probably lies lower."]}, "run_times": {"this_property": ["The learned potential PET-OMat, first guess at the structure, which DFT may not use (6 atoms): 9 s on 4 vCPUs (AMD EPYC).", "The learned potential PET-OMat, screening and relaxations of candidate slabs, 3 runs (at most 112 atoms): from 88 s (1 face) to 4.5 min (7 faces) on 16 vCPUs (AMD EPYC), summing to 8.0 min.", "r²SCAN relaxation in a fixed cell, 6 runs (cell with vacuum): from 30 s (24 atoms, 49 k-points, 5 steps) to 4.2 min (48 atoms, 28 k-points, 7 steps) on 16 vCPUs (AMD EPYC), summing to 10 min.", "r²SCAN single point, 8 runs: from 30 s (24 atoms, 121 k-points, cell with vacuum) to 4.4 min (48 atoms, 66 k-points, cell with vacuum) on 16 vCPUs (AMD EPYC), summing to 16 min.", "r²SCAN single point, 2 runs (6 atoms): 90 s (1,815 k-points) and 3.0 min (2,200 k-points) on 4 vCPUs (AMD EPYC).", "Together these used 9.5 vCPU-hours.", "These runs were for 6 cuts of its faces together."]}}